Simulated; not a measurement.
{"formula": "MgNi3P2", "space_group": "C2/m", "property": "plasma frequency and Fermi velocity", "method": {"name": "r²SCAN", "program": "The DFT code and BoltzTraP2 26.3.1", "known_error": "In our tests on 28 metals, its plasma frequencies missed the measured ones by 13% in the median and were mostly too high, most of all in the magnets Fe and FeSn, at 1.7 and 2.6 times the measured."}, "notes": ["BoltzTraP2 interpolated the bands from 706 irreducible k-points. The sums over the Fermi surface are at 300 K, without spin–orbit coupling. The plasma frequency is Drude's, unscreened. All electrons are taken to have one mean free path λ, which isn't calculated. Correlations that make electrons heavier are left out."], "structure": {"cell": {"a": 14.781, "b": 3.536, "c": 8.975, "beta": 107.04}, "sites": [["Mg", "2a", 0, 0, 0], ["Mg", "4i", 0.1529, 0, 0.6971], ["Ni", "2d", 0, 0.5, 0.5], ["Ni", "4i", 0.0434, 0, 0.3249], ["Ni", "4i", 0.2223, 0, 0.3884], ["Ni", "4i", 0.3191, 0, 0.035], ["Ni", "4i", 0.3815, 0, 0.8042], ["P", "4i", 0.1993, 0, 0.135], ["P", "4i", 0.3624, 0, 0.5463], ["P", "4i", 0.4593, 0, 0.2164]], "relaxed_in": "r²SCAN", "starting_structure": "a calculated one from the Alexandria database"}, "values": {"plasma_frequency_eV": 2.63, "rms_fermi_velocity_1e5_m_per_s": 2.8, "resistivity_times_mean_free_path_1e-16_ohm_m2": 21.9, "lowest_plasma_frequency_eV": 2.25, "highest_plasma_frequency_eV": 3.15, "resistivity_times_mean_free_path_along_best_axis_1e-16_ohm_m2": 15.9, "resistivity_times_mean_free_path_along_worst_axis_1e-16_ohm_m2": 28.6}, "ground_state": {"method": "r²SCAN", "program": "dft", "energy_above_hull_meV_per_atom": 0, "magnetic_order": "none"}, "notes_on_the_results": {"notes": ["The plasma frequency is 3.15 eV along b, 2.41 at 12° from the normal to the bc plane and 2.25 at 12° from c, with a root mean square of 2.63. On their own k-mesh, these sums have 0.42 states per eV and atom at the Fermi level.", "The resistivity times λ is 15.9 × 10⁻¹⁶ Ω m² along b, 25.5 at 17° from [101] and 28.6 at 11° from [10−1], with a harmonic mean of 21.9."]}, "run_times": {"this_property": ["r²SCAN single point with band energies, 5 runs (18 atoms, 240 k-points): from 22 s (bands at 111 k-points) to 47 s (bands at 706 k-points) on 16 vCPUs (AMD EPYC), summing to 2.8 min.", "BoltzTraP2, band interpolation and Boltzmann transport, 3 runs (18 atoms, 9 bands): from 3 s (111 irreducible k-points) to 4 s (706 irreducible k-points) on 4 vCPUs, summing to 10 s.", "Together these used 45 vCPU-minutes."]}}